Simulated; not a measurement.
{"formula": "Ca2MnSb2", "space_group": "Cmc2_1", "property": "band gap", "method": {"name": "HSE06, without phonons or spin–orbit coupling, but for the values that name the coupling", "program": "dft", "known_error": "We have no test on such magnets, and in our tests on 44 magnetic insulators of 3d metals HSE06 missed the measured gap by 0.7 eV on average."}, "notes": ["Whether the gap is direct is judged in the zone of the magnetic cell, which is twice as large as the crystal's primitive cell and folds its bands.", "That is with the moments along c, and is only an estimate, since a magnet's band edges may be other states in the two methods.", "The remaining notes are on the crystal's structure and ground state.", "r²SCAN+rVV10 can choose the wrong magnetic order, or give one to a crystal that really has none."], "caution": "The crystal's structure or ground state is in some doubt; see the notes after the results.", "structure": {"cell": {"a": 4.572, "b": 16.886, "c": 7.425}, "sites": [["Ca", "4a", 0, 0.0237, 0], ["Ca", "4a", 0, 0.2026, 0.3206], ["Mn", "4a", 0, 0.4063, 0.1561], ["Sb", "4a", 0, 0.1707, 0.7494], ["Sb", "4a", 0, 0.434, 0.7833]], "relaxed_in": "r²SCAN+rVV10", "starting_structure": "a calculated one from the Alexandria database"}, "values": {"band_gap_eV": 1.11, "gap_type": "indirect", "least_direct_gap_eV": 1.39, "band_gap_with_spin_orbit_eV": 0.99}, "ground_state": {"method": "r²SCAN+rVV10", "program": "dft", "energy_above_hull_meV_per_atom": 13, "band_gap_eV": 0.82, "band_gap_with_spin_orbit_eV": 0.71, "magnetic_order": "antiferromagnetic"}, "notes_on_the_results": {"notes": ["The gap with spin–orbit coupling is HSE06's, less the 0.12 eV that the coupling takes from the gap in r²SCAN+rVV10 on this structure.", "The remaining notes are on the crystal's structure and ground state.", "The crystal lies 13 meV per atom above another structure of this formula, one from our own calculations in space group Ibam."]}, "run_times": {"this_property": ["HSE06 single point with band energies (20 atoms, 18 k-points, bands at 7 k-points, spin-polarised): 53 s on 32 vCPUs (AMD EPYC).", "HSE06 single point (20 atoms, 18 k-points, spin-polarised): 25 s on 32 vCPUs (AMD EPYC).", "Together these used 42 vCPU-minutes."]}}